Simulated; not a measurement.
{"material": "Cmmm Ta₅B₆(010) on P4/mbm YB₄(001)", "family": "joints between two conductors", "design": {"substrate": "YB4", "film": "Ta5B6", "fit": 1}, "method": "One abrupt interface between two stoichiometric slabs in vacuum, at 0 K, with the film strained to the substrate. Indices are on the axes of each space group's standard setting. Each crystal was relaxed beforehand in r²SCAN+rVV10 in VASP. The learned potential PET-MAD ranked its faces and endings, and with D3 chose the arrangement, and but for magnetic metals and some other magnets set the film's thinning and inner displacements and each slab's far face, which DFT holds as they are. r²SCAN+rVV10 in our DFT code (PAW, 480 eV, dipole correction) relaxed up to 6 Å on each side of the interface, and the same atoms of each slab alone, for up to three pairs of endings. The values are those of the pair with the highest work of separation less the cost of its two cuts, which is the potential's less what the bare slabs gain in DFT. A further search with PET-MAD and D3 then tried Ta₅B₆(010) with further endings. Its best pair of endings was relaxed in the same way, with its next if that was within 0.5 J/m², unless the potential put them over 1.5 J/m² behind the first search's best. They're ranked against single points of the first search's leading pair on that build. In that ranking the cuts' costs are from the bare slabs' DFT energies. Any lead of under 0.4 J/m² then counts as a tie, as does one against a further pair that rests on the cost of a slab whose two faces are unlike.", "check_against_measurements": {"summary": "The works were compared with published values for 30 pairs. The 6 pairs of solid elements, whose values rest on estimated surface energies, were 0.27 J/m² off (root mean square), but the 24 of a metal on a carbide, nitride or boride, mostly measured as liquid drops and then raised by 28% (the median by which the solid metals' calculated surface energies exceed their liquids' measured surface tensions), were 1.3 J/m² too high on average, and their differences hardly beat predicting none (1.15 against 1.26 J/m²). The work functions of 41 faces, nearly all of elements, were 0.31 eV off, and 0.11 eV too low on average. Works between other compounds, and the distance, are unchecked. About a fifth of the library was added after this comparison: most of its magnets, ordered alloys and semimetals, every crystal of over 24 atoms, and those with Pr, Nd or a noble gas.", "properties": {"work of separation": {"bar": "missed, with an error in a change of 1.18 J/m², against a bar of 0.45 and 1.44 for predicting no change", "least_change_taken_as_resolved": "1.45 J/m²"}, "contact potential": {"bar": "missed, with an error in a change of 0.41 eV, against a bar of 0.30 and 0.82 for predicting no change", "least_change_taken_as_resolved": "0.45 eV"}}}, "warnings": ["Nothing tests how far the two crystals would react in time, or whether this interface could be grown. Other faces, endings or oxygen contents can give very different values."], "caution": "Some of these results are doubtful; see the notes after them.", "substrate": {"formula": "YB4", "space_group": "P4/mbm", "lattice_lengths_A": [7.096, 7.096, 4.013], "face": "(001)", "cells_in_the_ending": 1, "outer_planes_before_relaxing": "B₂, B₁₂ at 1.2 Å, B₂ at 2.4 Å", "on_the_relaxed_bare_face": "each element's outermost atom lies at a depth of 0.0 Å for B and 2.9 Å for Y", "bare_work_function_eV": 4.68}, "film": {"formula": "Ta5B6", "space_group": "Cmmm", "lattice_lengths_A": [3.14, 22.601, 3.281], "face": "(010)", "cells_in_the_ending": 1, "outer_planes_before_relaxing": "Ta, B at 0.7 Å, B at 1.8 Å, Ta at 2.5 Å", "on_the_relaxed_bare_face": "each element's outermost atom lies at a depth of 0.0 Å for Ta and 0.8 Å for B", "note": "The lattice lengths are the unstrained crystal's, and the bare levels the strained film's.", "bare_work_function_eV": 4.47}, "fit": "5 cells of Ta₅B₆(010) on 1 of YB₄(001), with [10-2] along [100], in 50.4 Å² and 170 atoms; the film is strained by +1.1% and −3.3% in the plane and +0.8% along its normal", "values": {"work_of_separation_J_per_m2": 5.68, "shortest_distance_across_A": 1.71, "contact_potential_eV": -0.21}, "standard_errors": {"work_of_separation_J_per_m2": 0.13, "contact_potential_eV": 0.06}, "definitions": {"work_of_separation_J_per_m2": "The energy to part the interface into two relaxed slabs, with the film still strained.", "shortest_distance_across_A": "The shortest distance between an atom of the substrate and one of the film.", "contact_potential_eV": "The film's work function less the substrate's, on the bare faces that join.", "standard_errors": "Rough allowances for tied endings, a field in a slab, charge in r²SCAN's bands or a semimetal's gap on the k-mesh. They aren't statistical, and leave out the method's own error."}, "search": ["the learned potential PET-MAD, with D3's dispersion, relaxed 96 placings of 9 pairs of endings in its first search and 64 more in its further one, and has a work of separation of 5.68 J/m² for the reported placing", "YB₄ ends, before relaxing and in one cell of its face, in B₂, B₁₂ at 1.2 Å, B₂ at 2.4 Å", "Ta₅B₆ ends, before relaxing and in one cell of its face, in Ta, B at 0.7 Å, B at 1.8 Å, Ta at 2.5 Å"], "other_endings": ["in the same DFT with Ta₅B₆ ending in Ta, B at 0.7 Å, B at 1.7 Å, Ta at 2.6 Å, which ranks 0.26 J/m² behind: contact potential −0.33 eV and work of separation 5.43 J/m², with a bare work function of 4.35 eV for Ta₅B₆ and B–B nearest across (its joined cell's furthest atom, of B, moved 2.08 Å; less sure, for a rearranged joined cell)", "in the same functional, on the earlier build, with YB₄ ending in Y₄, B₂ at 0.8 Å, B₁₂ at 2.0 Å and Ta₅B₆ ending in B, Ta at 0.9 Å, B at 1.8 Å, B at 2.8 Å, which ranks 1.67 J/m² behind: contact potential +2.14 eV and work of separation 3.68 J/m², with a bare work function of 3.25 eV for YB₄, a bare work function of 5.39 eV for Ta₅B₆ and B–B nearest across (its joined cell's furthest atom, of B, moved 0.50 Å)", "in the same functional, on the earlier build, with YB₄ ending in Y₄, B₂ at 0.8 Å, B₁₂ at 2.0 Å and Ta₅B₆ ending in B, Ta at 0.7 Å, Ta at 2.5 Å, which ranks 1.95 J/m² behind: contact potential +1.63 eV and work of separation 3.32 J/m², with a bare work function of 3.25 eV for YB₄, a bare work function of 4.88 eV for Ta₅B₆ and B–B nearest across (its joined cell's furthest atom, of B, moved 0.80 Å)", "in the same functional, on the earlier build, with YB₄ ending in Y₄, B₂ at 0.8 Å, B₁₂ at 2.0 Å and Ta₅B₆ ending in B, Ta at 0.7 Å, Ta at 2.5 Å, in a second arrangement of those planes, which ranks 2.02 J/m² behind: contact potential +1.64 eV and work of separation 3.30 J/m², with a bare work function of 3.25 eV for YB₄, a bare work function of 4.89 eV for Ta₅B₆ and B–B nearest across (its joined cell's furthest atom, of B, moved 0.79 Å)", "in the potential alone with YB₄ ending in Y₄, B₂ at 0.8 Å, B₁₂ at 2.0 Å and Ta₅B₆ ending in Ta, B at 0.7 Å, B at 1.7 Å, Ta at 2.6 Å, from a further search, which ranks 2.33 J/m² behind there; it didn't go on to DFT"], "bonding": "shortest distance across 1.71 Å (B–B, the film's atom first); contacts within 1.17 times their covalent radii and 0.7 Å of both atoms' shortest: B–B 4.0 per nm² at 1.71–1.74 Å, Ta–B 43.7 per nm² at 2.33–2.95 Å", "structure": {"cell_A": [[7.096, 0.0, 0.0], [0.0, 7.096, 0.0], [0.0, 0.0, 46.08]], "symbols": "Y Y Y Y B B B B B B B B B B B B B B B B Y Y Y Y B B B B B B B B B B B B B B B B Y Y Y Y B B B B B B B B B B B B B B B B Ta B B Ta B B Ta Ta B B Ta Ta B B Ta B B Ta Ta B B Ta Ta B B Ta B B Ta Ta B B Ta Ta B B Ta B B Ta Ta B B Ta Ta B B Ta B B Ta Ta B B Ta Ta B B Ta B B Ta Ta B B Ta Ta B B Ta B B Ta Ta B B Ta Ta B B Ta B B Ta Ta B B Ta Ta B B Ta B B Ta Ta B B Ta Ta B B Ta B B Ta Ta B B Ta", "substrate_atoms": 60, "positions_from_the_learned_potential_A": [[5.78, 2.24, 6.63], [1.31, 4.86, 6.63], [4.86, 5.79, 6.63], [2.24, 1.31, 6.63], [7.09, 7.09, 7.1], [3.55, 3.55, 7.1], [4.18, 0.63, 8.43], [2.92, 6.46, 8.43], [6.46, 4.18, 8.43], [0.63, 2.91, 8.43], [6.82, 5.86, 8.42], [0.28, 1.23, 8.42], [1.23, 6.82, 8.42], [5.86, 0.27, 8.42], [3.27, 4.78, 8.42], [3.82, 2.31, 8.42], [4.78, 3.82, 8.42], [2.31, 3.27, 8.42], [0.0, 7.09, 9.63], [3.55, 3.55, 9.63], [5.79, 2.25, 10.42], [1.3, 4.84, 10.42], [4.85, 5.8, 10.42], [2.25, 1.3, 10.42], [0.0, 7.1, 11.23], [3.55, 3.55, 11.23], [4.17, 0.62, 12.4], [2.92, 6.47, 12.39], [6.47, 4.17, 12.41], [0.62, 2.92, 12.39], [6.82, 5.85, 12.42], [0.27, 1.24, 12.43], [1.24, 6.82, 12.43], [5.85, 0.27, 12.41], [3.28, 4.79, 12.43], [3.82, 2.3, 12.42], [4.79, 3.82, 12.43], [2.31, 3.28, 12.43], [7.07, 7.08, 13.61], [3.56, 3.53, 13.65], [5.8, 2.26, 14.43], [1.34, 4.84, 14.43], [4.8, 5.83, 14.4], [2.26, 1.33, 14.41], [7.04, 7.05, 15.24], [3.59, 3.54, 15.3], [4.14, 0.62, 16.33], [2.89, 6.51, 16.13], [6.6, 4.08, 16.44], [0.73, 2.87, 16.07], [6.88, 5.8, 16.39], [0.31, 1.26, 16.29], [1.27, 6.86, 16.29], [5.82, 0.18, 16.43], [3.24, 4.87, 16.43], [3.9, 2.35, 16.55], [4.81, 3.99, 16.41], [2.34, 3.29, 16.5], [0.06, 0.21, 17.65], [5.6, 3.19, 17.68], [2.83, 1.74, 39.45], [2.12, 6.71, 38.72], [1.41, 1.03, 37.79], [3.54, 0.32, 36.86], [1.41, 1.03, 35.98], [0.7, 2.45, 35.0], [2.83, 1.74, 34.28], [2.12, 6.71, 32.46], [2.83, 1.74, 31.72], [3.54, 0.32, 30.66], [1.41, 1.03, 29.92], [3.54, 0.32, 28.11], [1.41, 1.03, 27.37], [2.12, 6.71, 26.39], [2.83, 1.74, 25.5], [2.12, 6.71, 24.6], [1.41, 1.03, 23.62], [3.54, 0.32, 22.9], [1.42, 1.03, 21.08], [3.55, 0.32, 20.34], [2.81, 1.71, 19.36], [0.67, 2.51, 18.42], [7.08, 0.32, 39.45], [6.37, 5.29, 38.72], [5.67, 6.71, 37.79], [0.7, 6.0, 36.86], [5.67, 6.71, 35.98], [4.96, 1.03, 35.0], [7.09, 0.32, 34.28], [6.38, 5.29, 32.46], [7.09, 0.32, 31.72], [0.7, 6.0, 30.66], [5.67, 6.71, 29.92], [0.7, 6.0, 28.11], [5.67, 6.71, 27.37], [6.38, 5.29, 26.39], [7.09, 0.32, 25.5], [6.38, 5.29, 24.6], [5.67, 6.71, 23.62], [0.7, 6.0, 22.9], [5.67, 6.72, 21.09], [0.71, 6.0, 20.34], [0.03, 0.34, 19.36], [4.96, 1.06, 18.52], [4.25, 6.0, 39.45], [3.54, 3.87, 38.72], [2.83, 5.29, 37.79], [4.96, 4.58, 36.86], [2.83, 5.29, 35.98], [2.12, 6.71, 35.0], [4.25, 6.0, 34.28], [3.54, 3.87, 32.46], [4.25, 6.0, 31.72], [4.96, 4.58, 30.66], [2.83, 5.29, 29.92], [4.96, 4.58, 28.11], [2.83, 5.29, 27.37], [3.54, 3.87, 26.39], [4.25, 6.0, 25.5], [3.54, 3.87, 24.6], [2.83, 5.29, 23.62], [4.96, 4.58, 22.9], [2.83, 5.28, 21.09], [4.94, 4.59, 20.4], [4.27, 5.98, 19.38], [2.21, 6.66, 18.47], [1.41, 4.58, 39.45], [0.7, 2.45, 38.72], [7.08, 3.87, 37.79], [2.12, 3.16, 36.86], [7.09, 3.87, 35.98], [6.38, 5.29, 35.0], [1.41, 4.58, 34.28], [0.7, 2.45, 32.46], [1.41, 4.58, 31.72], [2.12, 3.16, 30.66], [7.09, 3.87, 29.92], [2.12, 3.16, 28.11], [7.09, 3.87, 27.37], [0.7, 2.45, 26.39], [1.41, 4.58, 25.5], [0.7, 2.45, 24.6], [7.09, 3.87, 23.62], [2.12, 3.16, 22.9], [7.09, 3.87, 21.1], [2.1, 3.15, 20.33], [1.4, 4.6, 19.36], [6.36, 5.28, 18.59], [5.67, 3.16, 39.45], [4.96, 1.03, 38.72], [4.25, 2.45, 37.79], [6.38, 1.74, 36.86], [4.25, 2.45, 35.98], [3.54, 3.87, 35.0], [5.67, 3.16, 34.28], [4.96, 1.03, 32.46], [5.67, 3.16, 31.72], [6.38, 1.74, 30.66], [4.25, 2.45, 29.92], [6.38, 1.74, 28.11], [4.25, 2.45, 27.37], [4.96, 1.03, 26.39], [5.67, 3.16, 25.5], [4.96, 1.03, 24.6], [4.25, 2.45, 23.62], [6.38, 1.74, 22.9], [4.23, 2.45, 21.1], [6.38, 1.75, 20.34], [5.64, 3.17, 19.41], [3.52, 3.85, 18.51]], "relaxed_positions_A": [[5.78, 2.24, 6.63], [1.31, 4.86, 6.63], [4.86, 5.79, 6.63], [2.24, 1.31, 6.63], [7.09, 7.09, 7.1], [3.55, 3.55, 7.1], [4.18, 0.63, 8.43], [2.92, 6.46, 8.43], [6.46, 4.18, 8.43], [0.63, 2.91, 8.43], [6.82, 5.86, 8.42], [0.28, 1.23, 8.42], [1.23, 6.82, 8.42], [5.86, 0.27, 8.42], [3.27, 4.78, 8.42], [3.82, 2.31, 8.42], [4.78, 3.82, 8.42], [2.31, 3.27, 8.42], [0.0, 7.09, 9.63], [3.55, 3.55, 9.63], [5.79, 2.25, 10.42], [1.3, 4.84, 10.42], [4.85, 5.8, 10.42], [2.25, 1.3, 10.42], [0.0, 7.1, 11.23], [3.55, 3.55, 11.23], [4.17, 0.62, 12.42], [2.93, 6.48, 12.42], [6.48, 4.16, 12.42], [0.62, 2.93, 12.41], [6.83, 5.85, 12.43], [0.27, 1.24, 12.43], [1.25, 6.82, 12.43], [5.85, 0.27, 12.43], [3.28, 4.79, 12.44], [3.83, 2.3, 12.43], [4.8, 3.82, 12.44], [2.31, 3.28, 12.44], [7.09, 7.08, 13.63], [3.56, 3.54, 13.66], [5.8, 2.26, 14.39], [1.35, 4.83, 14.42], [4.81, 5.83, 14.39], [2.26, 1.33, 14.4], [7.07, 7.06, 15.26], [3.58, 3.55, 15.33], [4.17, 0.63, 16.28], [2.92, 6.53, 16.17], [6.59, 4.1, 16.43], [0.72, 2.87, 16.08], [6.91, 5.81, 16.42], [0.32, 1.25, 16.32], [1.3, 6.84, 16.3], [5.83, 0.21, 16.42], [3.25, 4.88, 16.46], [3.89, 2.34, 16.55], [4.81, 3.98, 16.44], [2.34, 3.29, 16.52], [-0.01, 0.2, 17.68], [5.6, 3.18, 17.69], [2.79, 1.74, 39.5], [2.08, 6.7, 38.77], [1.37, 1.03, 37.84], [3.5, 0.32, 36.91], [1.37, 1.03, 36.03], [0.66, 2.45, 35.05], [2.79, 1.74, 34.33], [2.08, 6.7, 32.51], [2.79, 1.74, 31.77], [3.5, 0.32, 30.71], [1.37, 1.03, 29.97], [3.5, 0.32, 28.16], [1.37, 1.03, 27.42], [2.08, 6.7, 26.44], [2.79, 1.74, 25.55], [2.08, 6.7, 24.65], [1.37, 1.03, 23.67], [3.49, 0.31, 22.95], [1.38, 1.02, 21.12], [3.51, 0.32, 20.36], [2.77, 1.69, 19.37], [0.63, 2.51, 18.44], [7.04, 0.32, 39.5], [6.33, 5.28, 38.77], [5.62, 6.71, 37.84], [0.66, 5.99, 36.91], [5.62, 6.7, 36.03], [4.91, 1.03, 35.05], [7.04, 0.32, 34.33], [6.33, 5.28, 32.51], [7.05, 0.32, 31.77], [0.66, 5.99, 30.71], [5.62, 6.7, 29.97], [0.66, 5.99, 28.16], [5.63, 6.7, 27.42], [6.34, 5.28, 26.44], [7.05, 0.32, 25.55], [6.34, 5.28, 24.65], [5.62, 6.7, 23.67], [0.66, 6.0, 22.94], [5.63, 6.71, 21.14], [0.67, 5.98, 20.38], [-0.02, 0.33, 19.38], [4.91, 1.05, 18.53], [4.2, 5.99, 39.5], [3.49, 3.87, 38.77], [2.79, 5.29, 37.84], [4.92, 4.57, 36.91], [2.79, 5.28, 36.03], [2.08, 6.7, 35.05], [4.21, 5.99, 34.33], [3.5, 3.86, 32.51], [4.21, 5.99, 31.77], [4.92, 4.57, 30.71], [2.79, 5.28, 29.97], [4.92, 4.57, 28.16], [2.79, 5.28, 27.42], [3.5, 3.87, 26.44], [4.21, 5.99, 25.55], [3.5, 3.86, 24.65], [2.79, 5.28, 23.67], [4.92, 4.57, 22.95], [2.79, 5.28, 21.13], [4.9, 4.58, 20.42], [4.23, 5.98, 19.39], [2.16, 6.64, 18.51], [1.37, 4.58, 39.5], [0.66, 2.45, 38.77], [7.04, 3.87, 37.84], [2.08, 3.16, 36.91], [7.04, 3.87, 36.03], [6.33, 5.28, 35.05], [1.37, 4.57, 34.33], [0.66, 2.45, 32.51], [1.37, 4.57, 31.77], [2.08, 3.15, 30.71], [7.04, 3.87, 29.97], [2.08, 3.15, 28.16], [7.04, 3.86, 27.42], [0.66, 2.45, 26.44], [1.37, 4.58, 25.55], [0.66, 2.45, 24.65], [7.04, 3.86, 23.67], [2.08, 3.15, 22.95], [7.05, 3.87, 21.14], [2.05, 3.14, 20.35], [1.35, 4.59, 19.38], [6.32, 5.26, 18.61], [5.62, 3.16, 39.5], [4.91, 1.03, 38.77], [4.2, 2.45, 37.84], [6.34, 1.74, 36.91], [4.21, 2.45, 36.03], [3.5, 3.86, 35.05], [5.62, 3.16, 34.33], [4.92, 1.03, 32.51], [5.63, 3.16, 31.77], [6.34, 1.74, 30.71], [4.21, 2.45, 29.97], [6.33, 1.74, 28.16], [4.21, 2.45, 27.42], [4.92, 1.03, 26.44], [5.63, 3.16, 25.55], [4.92, 1.03, 24.65], [4.21, 2.44, 23.67], [6.33, 1.73, 22.94], [4.18, 2.44, 21.14], [6.34, 1.74, 20.38], [5.61, 3.15, 19.43], [3.5, 3.81, 18.51]], "largest_force_eV_per_A": 0.058}, "notes_on_the_results": {"warnings": ["The joined cell has rearranged, moving an atom of B in YB₄ by 2.1 Å, and another search could end elsewhere.", "Another arrangement ties with the reported one, so its values could have come first.", "The comparison with measurements was made on an earlier build than this pair's runs, and wasn't repeated on theirs."]}, "run_times": ["structure search with the learned potential PET-MAD and D3 (170 atoms): 651 s on 16 vCPUs (AMD EPYC).", "r²SCAN+rVV10 relaxation of a slab in our DFT code, 7 runs (60 to 170 atoms): 29 to 274 s each on 16 vCPUs (AMD EPYC, Intel Xeon).", "r²SCAN+rVV10 single point of a slab in our DFT code, 3 runs (170 atoms): 284 to 346 s each on 60 vCPUs (Intel Xeon).", "r²SCAN+rVV10 single point of a slab in our DFT code, 4 runs (60 to 110 atoms): 39 to 153 s each on 16 vCPUs (AMD EPYC, Intel Xeon).", "structure search with the learned potential PET-MAD and D3 (170 atoms): 498 s on 16 vCPUs (AMD EPYC).", "r²SCAN+rVV10 single point of a slab in our DFT code, 6 runs (110 to 170 atoms): 125 to 437 s each on 16 vCPUs (AMD EPYC).", "r²SCAN+rVV10 single point of a slab in our DFT code, 2 runs (60 atoms): 46 to 60 s each on 8 vCPUs (AMD EPYC, Intel Xeon).", "r²SCAN+rVV10 relaxation of a slab in our DFT code, 5 runs (60 to 170 atoms): 34 to 327 s each on 8 vCPUs (AMD EPYC, Intel Xeon).", "energies of bare slabs, with their faces cut and relaxed, in the learned potential PET-MAD with D3, 2 runs (110 atoms): 33 to 36 s each on 4 vCPUs (AMD EPYC)."]}